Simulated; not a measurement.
{"formula": "Mn2FeAl", "space_group": "Imm2", "property": "surface energy and work function", "of": {"face": "(1 1 2)", "terminations": ["Mn2FeAl, with Mn2FeAl at 2.14 Å beneath it as cut", "Mn2FeAl, with Mn2FeAl at 2.14 Å beneath it as cut"]}, "method": {"name": "r²SCAN on a slab", "program": "dft", "known_error": "In our r²SCAN tests on four faces of Fe and Ni, work functions were 0.25 to 1.0 eV too low, and Fe's mean surface energy matched measurement; other magnets' are untested."}, "notes": ["The slab was started in the crystal's magnetic order, and no other was tried at the face.", "The surface stress is rough: in our test on one face of a metal, it went from 0.8 to 1.9 N/m with the mesh and the thickness.", "The moments are sizes, for each element's outermost atoms, however deep those lie. Each is within a sphere whose radius is about 0.4 of its atom's shortest bond, so a change in that bond at the face changes the value by that alone.", "The cut breaks 16.5 Mn–Al (2.58 to 2.73 Å), 16.5 Mn–Fe (2.50 to 2.80 Å), 8.3 Fe–Al (2.58 to 2.73 Å) and 8.3 Mn–Mn (2.56 to 2.75 Å) bonds per nm², for the two new faces together.", "The slab's two sides end in the same planes, but their atoms may lie differently, so its energy and stress are their means, and any pair of numbers has one for each.", "The slab is bare and stoichiometric. A learned potential (PET-OMat) chose its cut and starting positions, from which r²SCAN relaxed it, with its middle held. A reconstruction may have been missed, and no other thickness was tried.", "The remaining notes are on the crystal's structure and ground state.", "r²SCAN puts the magnetic metals Cr, Fe and Co too low in energy beside many of their compounds, so one that has been made can seem unstable, most of all where that element is among its competing phases.", "r²SCAN can give a metal moments that are too large, or that the real one lacks, and can choose the wrong order.", "r²SCAN's large moments on Mn made several metals' volumes over 5% too large in our tests."], "values": {"mean_surface_energy_J_per_m2": 1.93, "work_function_eV": [4.57, 4.54], "mean_tensile_surface_stress_averaged_over_directions_N_per_m": 0.2, "outer_atoms_move_out_from_slab_middle_A": [{"Fe": -0.07, "Al": 0.07, "Mn": 0.08}, {"Fe": -0.04, "Al": 0.07, "Mn": 0.07}], "moment_within_spheres_of_topmost_atoms_μB": [{"Fe": 2.73, "Mn": 3.63}, {"Fe": 2.72, "Mn": 3.66}], "their_moment_within_spheres_in_the_crystal_μB": [{"Fe": 2.27, "Mn": 3.2}, {"Fe": 2.27, "Mn": 3.2}]}, "structure": {"cell": {"a": 3.42, "b": 3.987, "c": 7.6}, "sites": [["Mn", "2a", 0, 0, 0], ["Mn", "2b", 0, 0.5, 0.2493], ["Fe", "2a", 0, 0, 0.5086], ["Al", "2b", 0, 0.5, 0.7543]], "relaxed_in": "r²SCAN", "starting_structure": "a calculated one from the Alexandria database", "slab": {"atoms": 40, "thickness_A": 10.7, "surface_cell": {"a": 5.25, "b": 9.24, "gamma": 85.0}}}, "ground_state": {"method": "r²SCAN", "program": "dft", "energy_above_hull_meV_per_atom": 25, "magnetic_order": "antiferromagnetic"}, "notes_on_the_results": {"notes": ["The remaining notes are on the crystal's structure and ground state.", "The crystal's relaxation began in space group F-43m with 4 atoms in the primitive cell, and didn't keep that symmetry."]}, "run_times": {"this_property": ["The learned potential PET-OMat, first guess at the structure, which DFT may not use (8 atoms): 9 s on 4 vCPUs (AMD EPYC).", "The learned potential PET-OMat, screening and relaxations of candidate slabs, 3 runs (at most 96 atoms): from 37 s (1 face) to 81 s (13 faces) on 16 vCPUs, summing to 2.7 min.", "r²SCAN relaxation in a fixed cell (40 atoms, 28 k-points, spin-polarised, cell with vacuum, 5 steps): 3.4 min on 16 vCPUs (Intel Xeon).", "r²SCAN single point, 2 runs (spin-polarised): 5 s (8 atoms, 2,046 k-points) and 7 s (40 atoms, 66 k-points, cell with vacuum) on one H100 GPU.", "r²SCAN single point (8 atoms, 2,016 k-points, spin-polarised): 42 s on 4 vCPUs (AMD EPYC 9R45).", "r²SCAN relaxation in a fixed cell, 3 runs (spin-polarised, cell with vacuum, 5 steps): from 44 s (16 atoms, 110 k-points) to 80 s (24 atoms, 55 k-points) on 16 vCPUs (AMD EPYC), summing to 2.9 min.", "r²SCAN single point, 4 runs (spin-polarised): from 34 s (8 atoms, 2,128 k-points) to 1.8 min (24 atoms, 112 k-points, cell with vacuum) on 16 vCPUs (AMD EPYC), summing to 4.3 min.", "Together these used 3.6 vCPU-hours and 12 s of an H100.", "These runs were for 4 cuts of its faces together."]}}